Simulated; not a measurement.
{"formula": "C5H16CrN2O4", "space_group": "P-1", "property": "spin–orbit splittings at the band edges", "method": {"name": "r²SCAN with spin–orbit coupling", "program": "dft", "known_error": "In our tests on 11 semiconductors with no atom heavier than tellurium, r²SCAN's split-off energies were typically 5% under the measured ones (in Carrier and Wei, arXiv:cond-mat/0403409), while its gaps are usually too narrow, and its spin splittings have had only one test against measurement (Sakano et al., arXiv:1205.3005)."}, "notes": ["The bands, and so the gap, were made self-consistent with spin–orbit coupling, with no atom moved.", "The crystal has an inversion, which with time reversal keeps every level twofold, so no band's spins are split.", "Coordinates of k are in the reciprocal axes of the conventional cell.", "The remaining notes are on the crystal's structure and ground state.", "In a crystal of molecules, the gap in r²SCAN+rVV10 was typically 35 to 45% narrower than by G₀W₀ in our tests."], "values": {"r²SCAN_gap_without_the_coupling_eV": 3.5, "r²SCAN_gap_with_the_coupling_eV": 3.5, "valence_top_at": "near k = (−0.08, 0.08, 0.25)", "conduction_bottom_at": "near k = (−0.5, 0.42, 0.25)", "valence_spin_splitting_meV": 0, "valence_spin_splitting_coefficient_α_eV_Å": 0, "conduction_spin_splitting_meV": 0, "conduction_spin_splitting_coefficient_α_eV_Å": 0}, "structure": {"cell": {"a": 5.617, "b": 9.031, "c": 9.488, "alpha": 110.02, "beta": 103.26, "gamma": 92.88}, "sites": [["N", "2i", 0.0421, 0.0476, 0.3391], ["N", "2i", 0.1214, 0.4944, 0.8384], ["H", "2i", 0.0093, 0.8519, 1.0027], ["H", "2i", 0.059, 0.0526, 0.661], ["H", "2i", 0.0663, 0.5211, 0.1687], ["H", "2i", 0.1271, 0.1169, 0.4548], ["H", "2i", 0.1174, 0.4026, 0.4888], ["H", "2i", 0.1594, 0.3878, 0.7641], ["H", "2i", 0.1777, 0.0061, 0.2825], ["H", "2i", 0.2172, 0.5116, 0.9519], ["H", "2i", 0.234, 0.3101, 0.0945], ["H", "2i", 0.2398, 0.9501, 0.8475], ["H", "2i", 0.25, 0.822, 0.6614], ["H", "2i", 0.2602, 0.1318, 0.1295], ["H", "2i", 0.2637, 0.49, 0.3833], ["H", "2i", 0.2949, 0.5925, 0.7103], ["H", "2i", 0.3412, 0.7135, 0.9079], ["H", "2i", 0.3568, 0.3168, 0.4125], ["Cr", "2i", 0.4541, 0.7691, 0.2755], ["C", "2i", 0.0055, 0.2736, 0.2397], ["C", "2i", 0.1295, 0.2119, 0.1067], ["C", "2i", 0.1277, 0.8648, 0.7366], ["C", "2i", 0.2039, 0.6347, 0.8038], ["C", "2i", 0.1966, 0.3772, 0.3896], ["O", "2i", 0.2384, 0.2117, 0.6576], ["O", "2i", 0.3256, 0.7996, 0.4162], ["O", "2i", 0.3569, 0.585, 0.1482], ["O", "2i", 0.3823, 0.8973, 0.1918]], "relaxed_in": "r²SCAN+rVV10", "starting_structure": "a measured one from the Crystallography Open Database"}, "ground_state": {"method": "r²SCAN+rVV10", "program": "dft", "energy_above_hull_meV_per_atom": 122, "magnetic_order": "none"}, "notes_on_the_results": {"notes": ["Without the coupling, neither edge is a threefold level that lies clear of the other bands, so no split-off energy is given.", "The remaining notes are on the crystal's structure and ground state.", "Its volume ends 5% smaller than in the measured structure from which it began. The calculation leaves out thermal and zero-point expansion."]}, "run_times": {"this_property": ["r²SCAN single point, 2 runs (56 atoms): 13 s (36 k-points) and 33 s (96 k-points) on 16 vCPUs (Intel Xeon).", "r²SCAN single point with band energies, 3 runs (56 atoms, 36 k-points): from 15 s (bands at 46 k-points) to 36 s (bands at 68 k-points) on 16 vCPUs (Intel Xeon), summing to 70 s.", "r²SCAN+SOC single point with band energies (56 atoms, 36 k-points, with a search for the band edges over many further k-points): 41 s on 16 vCPUs (Intel Xeon).", "Together these used 42 vCPU-minutes."]}}